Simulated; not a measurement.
{"formula": "CrRh4", "space_group": "I4/m", "property": "magnetocrystalline anisotropy and orbital moments", "method": {"name": "r²SCAN with spin–orbit coupling, in the projected form, by second variation, summed by tetrahedra", "program": "dft", "known_error": "On 20 ferromagnetic metals in our tests, given their measured structures and orders, it had the measured easy direction for 16 and the anisotropy constant within a factor of two for 10, but another order can reverse its sign. r²SCAN has no unique form for spins that can tilt. On 60 random magnets with small cells, in the DFT code but with smearing, older PAW data and coarser k-meshes, the spin–orbit part in its multicollinear form, which we trust less, differed from the projected form's by a median of 21%, and had the other sign for 6. In the projected form, second variation came within 10% of self-consistent runs for 56 of the 58 of those that had both."}, "notes": ["The anisotropy field is 2K/M, the magnetic hardness is √(K/μ₀M²), and the bound on the energy product is for a coercivity as large as that field.", "The anisotropy is for 0 K, and includes the dipolar energy. We haven't tested the orbital moments against measurements.", "The remaining notes are on the crystal's structure and ground state.", "r²SCAN puts the magnetic metals Cr, Fe and Co too low in energy beside many of their compounds, so one that has been made can seem unstable, most of all where that element is among its competing phases.", "r²SCAN can give a metal moments that are too large, or that the real one lacks, and can choose the wrong order."], "values": {"anisotropy_constant_MJ_per_m3": 0.22, "anisotropy_energy_meV_per_magnetic_atom": 0.094, "easy_axis": "c", "direction_is_clear_of_the_k_point_error": true, "anisotropy_field_T": 1.9, "magnetic_hardness_parameter": 1.79, "bound_on_the_energy_product_kJ_per_m3": 17, "spin_magnetisation_T": 0.29, "orbital_moments_μB": {"spins along c": {"Cr": 0.015, "Rh": 0.029}, "spins along a": {"Cr": 0.018, "Rh": 0.032}}}, "structure": {"cell": {"a": 5.986, "c": 3.806}, "sites": [["Cr", "2a", 0, 0, 0], ["Rh", "8h", 0.2003, 0.398, 0]], "relaxed_in": "r²SCAN", "starting_structure": "a calculated one from the Alexandria database"}, "ground_state": {"method": "r²SCAN", "program": "dft", "energy_above_hull_meV_per_atom": 36, "magnetic_order": "ferromagnetic"}, "notes_on_the_results": {"notes": ["Spin–orbit coupling is added to the collinear state by second variation. In r²SCAN the spin moments within atomic spheres are Cr 2.75, Rh −0.32 μB. The magnetic atoms are taken to be those of Cr.", "The easy axis is c. Spins at right angles to it, along a, cost 0.094 meV per magnetic atom more, so K = 0.220 MJ/m³, to within about 0.059 from the k-points and how they are summed.", "In meV per magnetic atom, the energy along a less that along c is made of +0.048 from spin–orbit coupling in second variation with smearing, +0.032 from removing the smearing and +0.013 from the dipolar fields between the atoms (without a sample's shape). Half the change in each element's spin–orbit energy is Cr +0.023, Rh +0.010. That splits what two elements cause together equally between them, and would add up to the first part if second order were exact. The shares leave out what removing the smearing adds, so they are at best a rough guide to which element causes the anisotropy.", "Orbital moments are means over a site's atoms, projected on orthogonalised (Löwdin) atomic orbitals, in second variation, and positive where parallel to the atom's spin.", "The dipolar part is summed over the spin density of the run without spin–orbit coupling. It leaves out each atom's field on itself, taking an atom to be all the points that lie nearest to it. With touching spheres as the atoms, it would be +0.014 meV per magnetic atom, in place of +0.013.", "In its projected form, r²SCAN sees the spin density only along the direction that is being tested, so a tilt of the spins away from that direction has no exchange field.", "The finest k-mesh has 8,000 points. The directions' energies are summed on it by tetrahedra, which have no smearing but converge more slowly with the k-mesh. The density, the spin and orbital moments and the elements' shares have a Gaussian smearing of 0.1 eV. The PAW data and the cutoff, of 528 eV, are the defaults of the DFT code."]}, "run_times": {"this_property": ["r²SCAN single point (5 atoms, 10×10×10 k-mesh, spin-polarised): 25 s on 4 vCPUs (Intel Xeon).", "NumPy and SciPy, dipolar sum over the spin density: 3 s on 4 vCPUs (Intel Xeon).", "r²SCAN single point with force-theorem magnetic anisotropy, continued from the converged state (5 atoms, 10×10×10 k-mesh, 20×20×20 k-mesh for the non-self-consistent bands, spin-polarised): 4.6 min on 4 vCPUs (Intel Xeon).", "Together these used 20 vCPU-minutes."]}}